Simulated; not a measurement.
{"formula": "RhGe2", "space_group": "I4/mcm", "property": "relaxed structure and formation energy", "method": {"name": "r²SCAN", "program": "dft", "known_error": "On alloys and other crystals with few anions or none in our tests, it missed measured formation enthalpies by 0.05 eV per atom and volumes by 1.5% on average. Its competing phases and elements may have used any of our builds. Put on one zero, their energies agreed within 0.13 meV per atom in nine of ten, but about one magnetic run in fifty ended in another state."}, "notes": ["A learned potential took the relaxation's first steps, and DFT finished it. No distortion of lower symmetry was looked for, except any that an order of spins or orbitals brings, so the crystal may be unstable against one.", "The hull is built from a list of measured and predicted phases of these elements, in the same method. Most of those were relaxed by a learned potential and then loosely by DFT, which in a few left the potential's cell as it was.", "In our tests the cohesive energies of 22 transition metals missed by 0.4 eV per atom on average, and a compound carries its elements' errors in proportion.", "The states at the Fermi level are averaged over about 0.1 eV.", "The formation energy is relative to fcc Rh and diamond Ge."], "structure": {"cell": {"a": 5.852, "c": 5.494}, "sites": [["Rh", "4a", 0, 0, 0.25], ["Ge", "8h", 0.1531, 0.6531, 0]], "relaxed_in": "r²SCAN", "before_relaxation": {"source": "a calculated one from the Alexandria database", "space_group": "I4/mcm", "cell": {"a": 5.92, "c": 5.517}, "sites": [["Rh", "4a", 0, 0, 0.25], ["Ge", "8h", 0.1531, 0.6531, 0]]}}, "values": {"formation_energy_eV_per_atom": -0.249, "energy_above_hull_meV_per_atom": 123, "cohesive_energy_eV_per_atom": 4.65, "band_gap_eV": 0.0, "states_at_fermi_level_per_eV_per_atom": 0.35, "unenhanced_sommerfeld_coefficient_mJ_per_K2_per_mol_of_atoms": 0.83, "density_g_per_cm3": 8.76, "volume_Å3_per_atom": 15.68, "magnetic_order": "none", "dimensions_of_bonding": 3, "is_polar": false, "nearest_neighbours_Å": {"Ge–Ge": 2.53, "Rh–Ge": 2.61}, "neighbours": {"Rh": "8 Ge at 2.61 Å and 2 Rh at 2.75 Å", "Ge": "1 Ge at 2.53 Å and 4 Rh at 2.61 Å"}, "lowest_mixture_of_other_formulas": [{"formula": "RhGe", "space_group": "Pnma", "share_of_atoms": 0.667, "formation_energy_eV_per_atom": -0.558, "structure_is_from": "the Materials Project"}, {"formula": "Ge", "share_of_atoms": 0.333}], "energy_above_that_mixture_meV_per_atom": 123}, "notes_on_the_results": {"notes": ["Another structure of this formula, one built by analogy in space group Cmce, lies 57 meV per atom below the crystal. That structure has a formation energy of −0.306 eV per atom and 16.2 Å³ per atom, and is listed with 12 atoms in its primitive cell. On its own mesh of k-points, that structure's gap is zero in r²SCAN.", "The relaxed crystal is itself among the listed phases, one built by analogy with a form of RhSn₂.", "No lower state came from starting with parallel spins."]}, "run_times": {"relaxation_and_ground_state": ["The learned potential PET-MAD, first guess at the structure, which DFT may not use (6 atoms): 12 s on 4 vCPUs (Intel Xeon).", "r²SCAN single point, 5 runs (6 atoms): from 5 s (7×7×7 k-mesh, light settings) to 13 s (864 k-points) on 4 vCPUs (Intel Xeon), summing to 51 s.", "r²SCAN relaxation (6 atoms, 8×8×8 k-mesh, 5 steps): 15 s on 4 vCPUs (Intel Xeon).", "r²SCAN single point with band energies (6 atoms, 8×8×8 k-mesh, bands at 216 k-points): 16 s on 4 vCPUs (Intel Xeon).", "Together these used 6.3 vCPU-minutes."]}}